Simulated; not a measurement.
{"formula": "Ba2InGeSe5", "space_group": "Cmc2_1", "property": "orbital make-up of the electronic states", "method": {"name": "r²SCAN+rVV10, with Löwdin's projections of the states", "program": "our DFT code", "known_error": "In our tests on 61 crystals, our DFT code and VASP agreed within 0.05 eV on a centre and 1 point on a share nine times in ten, but another choice of orbitals often changes a share by 10 to 60% of itself, and typically moves a centre by 0.1 eV, or by 0.3 for an early metal's d and 0.7 for a metal's p."}, "notes": ["Our DFT code projects the states on free atoms' orbitals, made orthogonal by Löwdin's method, and our own script averages over energy, so counts and shares are approximate.", "A shell's centre is the mean energy of the middle 80% of its filled states, over all its element's atoms, and its marks are the means around their 10% and 90% points. Its count includes its share of the bonds, so a formally empty shell has one too.", "Energies are from the Fermi level, and states are counted down to −17 eV. A shell may have gaps between its marks, so its centre is a mean and needn't be a level. Weight in a distant band can pull a mark far out, and the centre too.", "Densities of states are of both spins, and are converged to about 5%, except beside narrow peaks and in dips. Those at the Fermi level are averaged over about 0.1 eV, so beside a steep edge they take in its tail.", "The rest of the states lies in shells that aren't named, such as most elements' outer s, or in no orbital, as between the atoms. Most metals' empty p shells aren't projected on, so their neighbours' counts and shares take in part of that weight.", "The empty d shell of Ba is projected on for the shares, and not for the counts.", "The d shell of Ba is wide enough to take in part of the neighbours' states, so its weight at the Fermi level can be too high.", "These states are calculated without spin–orbit coupling, which would split Ba 5p, In 5p and Se 4p."], "values": {"filled_shells": {"Ba 5p": {"electrons_per_atom": 6.0, "centre_eV": -12.64, "lower_mark_eV": -13.4, "upper_mark_eV": -11.7}, "In 5s": {"electrons_per_atom": 1.0, "centre_eV": -6.23, "lower_mark_eV": -12.8, "upper_mark_eV": -4.0}, "In 5p": {"electrons_per_atom": 1.6, "centre_eV": null, "lower_mark_eV": null, "upper_mark_eV": -1.7}, "Ge 4s": {"electrons_per_atom": 1.7, "centre_eV": -7.48, "lower_mark_eV": -12.4, "upper_mark_eV": -1.1}, "Ge 4p": {"electrons_per_atom": 2.0, "centre_eV": null, "lower_mark_eV": null, "upper_mark_eV": -1.9}, "Se 4p": {"electrons_per_atom": 4.8, "centre_eV": -2.12, "lower_mark_eV": -4.6, "upper_mark_eV": -0.9}}, "states_at_the_fermi_level_per_eV_per_atom": 0.24, "mean_states_per_eV_per_atom_in_ranges_from_the_fermi_level": {"−1.5 to 0 eV": 0.68, "−0.3 to 0 eV": 0.26, "0 to 0.3 eV": 0.25, "0 to 1.5 eV": 0.075}, "shares_at_the_fermi_level_percent": {"Se 4p": 60, "Ge 4s": 22, "Ba 5d": 7, "Ge 4p": 7, "In 5p": 1, "the rest": 3}, "states_at_the_fermi_level_per_eV_per_atom_of_its_element": {"Ba 5d": 0.078, "In 5s": 0.007, "In 5p": 0.012, "Ge 4s": 0.48, "Ge 4p": 0.14, "Se 4p": 0.26}}, "structure": {"cell": {"a": 4.25, "b": 19.103, "c": 12.76}, "sites": [["Ba", "4a", 0, 0.1156, 0], ["Ba", "4a", 0, 0.1268, 0.3879], ["In", "4a", 0, 0.4334, 0.2344], ["Ge", "4a", 0, 0.2289, 0.6687], ["Se", "4a", 0, 0.0428, 0.6246], ["Se", "4a", 0, 0.2841, 0.0388], ["Se", "4a", 0, 0.3035, 0.3106], ["Se", "4a", 0, 0.3542, 0.6915], ["Se", "4a", 0, 0.4986, 0.4093]], "relaxed_in": "r²SCAN+rVV10", "starting_structure": "a calculated one from the Alexandria database"}, "ground_state": {"method": "r²SCAN+rVV10", "program": "our DFT code", "energy_above_hull_meV_per_atom": 99, "magnetic_order": "none"}, "notes_on_the_results": {"notes": ["Part of In 5p lies far down, among the s bands, which pull its lower mark down to −13.1 eV, and can pull its centre too, which comes out at −5.61 eV, so neither is given as a value.", "Part of Ge 4p lies far down, among the s bands, which pull its lower mark down to −12.7 eV, and can pull its centre too, which comes out at −4.43 eV, so neither is given as a value.", "Within 1.5 eV of the Fermi level the density of states, per eV and atom and averaged over about 0.1 eV, is highest (1.52) at the lower end of that range. Unaveraged, it is under 0.002, as in a gap or a very light band, from about +0.58 to +1.38 eV."]}, "run_times": {"this_property": ["Our DFT code, r²SCAN+rVV10 single point with density of states, 2 runs (18 atoms, 243 k-points, 1,536-point k-mesh for the density of states): 4.8 to 5.3 min each on 16 vCPUs (AMD EPYC).", "Of these, the runs added for the analysis of the shells (methods run: r²SCAN+rVV10) used 77 vCPU-minutes.", "Of these, the runs added for the analysis of the Fermi level (methods run: r²SCAN+rVV10) used 85 vCPU-minutes.", "A calculation may also rest on runs that weren't added for it."]}}